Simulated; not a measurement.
{"formula": "Tl3ErSc2Se6", "space_group": "C2/m", "property": "effective masses", "method": {"name": "r²SCAN+rVV10 without spin–orbit coupling or phonons, as the bare bands' conductivity masses, averaged over each edge's carriers at 300 K", "program": "Our DFT code and BoltzTraP2 26.3.1", "known_error": "We have no test with 4f electrons in the core, and in our tests against HSE06 with spin–orbit coupling, r²SCAN's mean masses were 8% off for the electrons of 12 semiconductors and 13% off for the holes of nine, which were mostly too light."}, "notes": ["A carrier's mass is the harmonic mean over directions.", "The distance to the next band is the least at one k-point, among the states within 0.1 eV of the edge.", "Spin–orbit coupling on its heavy atoms can change the masses markedly.", "Real 4f levels, which are left out, can lie within the gap, and then take the place of a band edge.", "Coordinates of k are in the reciprocal axes of the conventional cell.", "The remaining notes are on the crystal's structure and ground state.", "Er is calculated as trivalent, with its 4f electrons held in the core, so their moment and levels are left out. Its PAW file is pslibrary's, regenerated with an added f projector that was set by agreement with VASP.", "Without spin–orbit coupling, a narrow gap in r²SCAN+rVV10 of a compound of Sb, Te, Hg or Tl can be too wide as well as too narrow.", "The ground state's values with spin–orbit coupling are our DFT code's without it, plus the changes that VASP finds in r²SCAN, since our DFT code can't add it with our PAW files that hold 4f electrons in the core."], "caution": "Some of these results are doubtful; see the notes after them.", "structure": {"cell": {"a": 6.905, "b": 11.953, "c": 8.013, "beta": 106.68}, "sites": [["Tl", "2a", 0, 0, 0], ["Tl", "4g", 0, 0.3366, 0], ["Er", "2d", 0, 0.5, 0.5], ["Sc", "4h", 0, 0.1668, 0.5], ["Se", "4i", 0.2222, 0, 0.6966], ["Se", "8j", 0.2381, 0.3283, 0.6995]], "relaxed_in": "r²SCAN+rVV10", "starting_structure": "a calculated one from the Alexandria database"}, "values": {"electron_mass_mₑ": 1.1, "electron_masses_by_direction_mₑ": {"along a": 0.78, "along b": 0.79, "normal to the ab plane": 6.6}, "electron_density_of_states_mass_mₑ": 3.7, "effective_density_of_conduction_states_at_300_K_per_cm3": 1.8e+20, "conduction_bottom_at": "zone-boundary point k = (0, 1, 0.5)", "distance_to_the_next_conduction_band_eV": 0.01, "hole_mass_mₑ": 0.27, "hole_masses_by_direction_mₑ": {"normal to the ab plane": 0.14, "along a": 0.5, "along b": 0.5}, "hole_density_of_states_mass_mₑ": 0.32, "effective_density_of_valence_states_at_300_K_per_cm3": 4.5e+18, "valence_top_at": "zone-boundary point k = (0, 0, 0.5)", "distance_to_the_next_valence_band_eV": 0.96}, "ground_state": {"method": "r²SCAN+rVV10", "program": "our DFT code", "energy_above_hull_meV_per_atom": 4, "magnetic_order_without_4f_moments": "none"}, "notes_on_the_results": {"notes": ["HSE06 puts the conduction bottom at zone-boundary point k = (0, 1, 0), so the electrons' masses may differ from these."]}, "run_times": {"this_property": ["Our DFT code, r²SCAN+rVV10 single point with band energies, 6 runs (12 atoms, 30 k-points): from 13 s (bands at 91 k-points) to 53 s (bands at 320 k-points) on 16 vCPUs (Intel Xeon), summing to 3.2 min.", "BoltzTraP2, band interpolation and Boltzmann transport (12 atoms, 6 bands, 647 irreducible k-points): 46 s on 4 vCPUs (AMD EPYC).", "Together these used 54 vCPU-minutes."]}}